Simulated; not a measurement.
{"formula": "CaLa2S2F4", "space_group": "I4/mmm", "property": "Seebeck coefficient against doping and temperature", "of": {"carriers": "holes"}, "method": {"name": "Boltzmann equation at a constant relaxation time, on HSE06's bands with spin–orbit coupling, as our own script fitted them to its levels and r²SCAN's", "program": "The DFT code and BoltzTraP2 26.3.1", "known_error": "In our only tests with gaps over 1 eV in r²SCAN, on three oxides and TiCoSb, whose gaps reach 2.2 eV, it fell short of all 14 measured coefficients, typically by a third. Our checks add no k-points between the lines that a note describes, so a value can occasionally be off by several times what they show, above all where many bands cross near an edge, as in a supercell."}, "notes": ["Each mass is that of one parabolic band with as many holes and the same conductivity or Seebeck coefficient.", "While one sign of carrier conducts, the coefficient depends on how the relaxation time changes with energy, and not on its length. The second set of values has scattering in proportion to the density of states, which in doped crystals missed measurements by more, nearly always falling short, and sometimes had the wrong sign.", "Doping only moves the Fermi level in the static crystal's bands, which is crude at 10²¹ per cm³. Phonon drag and polarons are left out, and whether the crystal can be so doped or so heated isn't calculated.", "The remaining notes are on the crystal's structure and ground state.", "The gap in r²SCAN is typically 20 to 30% too narrow, by our tests."], "caution": "Some of these results are doubtful; see the notes after them.", "values": {"net_doping_per_cm3": [1e+18, 1e+19, 1e+20, 1e+21], "seebeck_coefficient_microvolt_per_K": {"300 K": [510, 314, 138, 38], "600 K": [621, 424, 236, 104], "900 K": [704, 506, 314, 161]}, "seebeck_coefficient_with_scattering_by_density_of_states_microvolt_per_K": {"300 K": [476, 278, 89, -40], "600 K": [552, 354, 161, 11], "900 K": [613, 415, 220, 61]}, "seebeck_coefficient_by_axis_microvolt_per_K": {"a": {"300 K": [510, 313, 138, 37], "600 K": [620, 423, 236, 103], "900 K": [703, 506, 314, 161]}, "c": {"300 K": [null, null, null, null], "600 K": [null, null, null, null], "900 K": [null, null, null, null]}}, "conductivity_over_relaxation_time_1e18_per_ohm_m_s": {"300 K": [0.039, 0.39, 3.5, 22], "600 K": [0.03, 0.3, 2.9, 19], "900 K": [0.023, 0.23, 2.2, 17]}, "conductivity_over_relaxation_time_by_axis_1e18_per_ohm_m_s": {"a": {"300 K": [0.059, 0.58, 5.3, 32], "600 K": [0.046, 0.45, 4.3, 28], "900 K": [0.035, 0.35, 3.3, 26]}, "c": {"300 K": [null, null, null, null], "600 K": [null, null, null, null], "900 K": [null, null, null, null]}}, "fermi_level_below_the_valence_band_top_eV": {"300 K": [-0.1, -0.04, 0.04, 0.2], "600 K": [-0.25, -0.13, 0.0, 0.17], "900 K": [-0.45, -0.27, -0.08, 0.14]}, "conductivity_mass_in_electron_masses": {"300 K": [0.72, 0.72, 0.8, 1.3], "600 K": [0.92, 0.93, 0.99, 1.5], "900 K": [1.2, 1.2, 1.3, 1.6]}, "seebeck_mass_in_electron_masses": {"300 K": [1.1, 1.1, 1.2, 1.3], "600 K": [1.3, 1.3, 1.4, 1.9], "900 K": [1.7, 1.7, 1.8, 2.3]}, "highest_power_factor_over_relaxation_time_1e10_W_per_m_K2_s": {"300 K": 7.8, "600 K": 21, "900 K": 45}, "doping_at_that_power_factor_per_cm3": {"300 K": 3e+20, "600 K": 5e+20, "900 K": 1e+21}, "seebeck_coefficient_at_that_power_factor_microvolt_per_K": {"300 K": 90, "600 K": 134, "900 K": 161}, "with_a_coefficient_of_at_least_100_microvolt_per_K": {"highest_power_factor_over_relaxation_time_1e10_W_per_m_K2_s": {"300 K": 7.6}, "doping_at_that_power_factor_per_cm3": {"300 K": 2e+20}, "seebeck_coefficient_at_that_power_factor_microvolt_per_K": {"300 K": 100}}, "gap_of_these_bands_eV": 2.59}, "structure": {"cell": {"a": 3.995, "c": 19.458}, "sites": [["Ca", "2a", 0, 0, 0], ["La", "4e", 0, 0, 0.3482], ["S", "4e", 0, 0, 0.1956], ["F", "8g", 0, 0.5, 0.0675]], "relaxed_in": "r²SCAN", "starting_structure": "a calculated one, made by putting other elements into a structure from the Materials Project or the Crystallography Open Database and relaxing it with the learned potential PET-OMat"}, "ground_state": {"method": "r²SCAN", "program": "dft", "energy_above_hull_meV_per_atom": 5, "magnetic_order": "none"}, "notes_on_the_results": {"notes": ["The bands are r²SCAN's, corrected by a fit to HSE06's own levels at 42 k-points. Near the edges the fit misses a point that is left out of it by about 2 meV, on average.", "The bands have a gap of 2.59 eV, against a gap of 2.10 eV in r²SCAN with spin–orbit coupling. HSE06 places f bands only roughly, so these results would be unreliable if the narrow f bands of La lay near a band edge, which this calculation doesn't tell.", "Within 0.3 eV of their top, the valence bands have maxima at the zone-boundary point k = (0, 0, 1) (one valley) and at Γ (one valley, 0.12 eV lower). Here k is in the reciprocal axes of the conventional cell. Valleys with a barrier of under 15 meV between them count as one. Where two bands cross, the interpolation can make the crossing look like a valley.", "The sums count the calculated bands' states within 1.2 eV of the band edges, with BoltzTraP2's limit on the Fermi function's argument (fd._FD_XMAX) set to 60. For the second set, our script finds the mean squared velocity at each energy in bins of 0.005 meV, on up to eight randomly shifted k-meshes.", "BoltzTraP2 interpolated the bands from 428 k-points that symmetry leaves distinct, and misses further points near the edges by about 3 meV. The crystal's lattice planes lie up to 9.7 Å apart, so each k-point near a band edge was put on a line of 16 across the zone, at right angles to those planes. As a check, the sums were repeated with lines of half as many, and with a Fourier series that is smoother from one line to the next, each time with other random shifts. That changes the given tables of Seebeck coefficients and conductivities by 5% or less, with a coefficient's size taken as at least 86 μV/K and at most 500. Any that it changes by over 5%, or doesn't give, is null, as is an axis's coefficient wherever its conductivity is. So is any mass or power factor that rests on one, or itself changes by over 10%, or whose best doping isn't settled. The values along an axis are null wherever it conducts under 2% as well as the best, since the fit's errors of a few meV can exceed the bands' own dispersion along it.", "The values without an axis are for grains of all orientations side by side. It can conduct under 5% as well along c as it does at best, so the coefficient there is of little use.", "The highest power factor is sought among the dopings of 10¹⁷ to 10²¹ per cm³ that give the coefficient the carriers' own sign, and leave the Fermi level within 0.5 eV of the gap. At 900 K it is still rising at one of those limits. At 300 K its coefficient is under 100 μV/K in size, so the carriers' own conduction of heat would leave a poor thermoelectric."]}, "run_times": {"this_property": ["r²SCAN+SOC single point with band energies, 3 runs (9 atoms, 64 k-points): from 8 s (bands at 35 k-points) to 10 s (bands at 73 k-points) on 16 vCPUs (AMD EPYC), summing to 26 s.", "r²SCAN+SOC single point with band energies, 2 runs (9 atoms, 64 k-points, bands at 10 k-points): 19 to 37 s each on 4 vCPUs (Intel Xeon).", "Gaussian-process model of a hybrid's correction to the bands, 3 runs: 1 to 2 s each on 4 vCPUs (AMD EPYC), summing to 4 s.", "HSE06+SOC single point with band energies, 2 runs (9 atoms, 49 k-points, light settings): 59 s (bands at 14 k-points) and 91 s (bands at 18 k-points) on 16 vCPUs (AMD EPYC).", "r²SCAN+SOC single point with band energies, 2 runs (9 atoms, 64 k-points): 35 s (bands at 151 k-points) and 38 s (bands at 152 k-points) on 16 vCPUs (Intel Xeon).", "BoltzTraP2, band interpolation and Boltzmann transport, 3 runs (9 atoms, 5 bands): from 8 s (234 irreducible k-points) to 10 s (428 irreducible k-points) on 4 vCPUs (AMD EPYC), summing to 27 s.", "BoltzTraP2, band interpolation and search for valleys (9 atoms, 5 bands, 131 irreducible k-points): 2 s on 4 vCPUs (AMD EPYC).", "Together these used 72 vCPU-minutes."]}}